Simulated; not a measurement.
{"formula": "La2CoRhO6", "space_group": "P2_1/c", "property": "relaxed structure and formation energy", "method": {"name": "r²SCAN+U (U = 2.3 eV on Co)", "program": "dft", "known_error": "On oxides and halides with a U in our tests, it missed measured formation enthalpies by 0.03 eV per atom and volumes by 1% on average. Its competing phases and elements may have used any of our builds. Put on one zero, their energies agreed within 0.13 meV per atom in nine of ten, but about one magnetic run in fifty ended in another state."}, "notes": ["A learned potential took the relaxation's first steps, and DFT finished it. No distortion of lower symmetry was looked for, except any that an order of spins or orbitals brings, so the crystal may be unstable against one.", "The hull is built from a list of measured and predicted phases of these elements, in the same method. Most of those were relaxed by a learned potential and then loosely by DFT, which in a few left the potential's cell as it was.", "The energies of the metals with a U, and of O₂, F₂ and Cl₂, each have a shift that is fitted to measured formation enthalpies.", "A label such as O1 counts that element's sites, in the structure's order.", "The formation energy is relative to double hcp La, Co's fitted energy, fcc Rh and O₂'s fitted energy.", "Our list of phases has no other structure of this formula, so none was compared.", "The calculation leaves out spin–orbit coupling, which is strong on Rh, and can change or remove the moments, and with them the order and any gap.", "r²SCAN+U can choose the wrong magnetic order, or give one to a crystal that really has none."], "caution": "Some of these results are doubtful; see the notes after them.", "structure": {"cell": {"a": 5.526, "b": 5.731, "c": 9.567, "beta": 124.93}, "sites": [["La", "4e", 0.2357, 0.0504, 0.7489], ["Co", "2a", 0, 0, 0], ["Rh", "2d", 0.5, 0, 0.5], ["O", "4e", 0.1632, 0.2029, 0.4548], ["O", "4e", 0.2616, 0.7078, 0.4581], ["O", "4e", 0.3345, 0.0224, 0.2534]], "relaxed_in": "r²SCAN+U (U = 2.3 eV on Co)", "before_relaxation": {"source": "a calculated one from the Alexandria database", "space_group": "P2_1/c", "cell": {"a": 5.515, "b": 5.626, "c": 9.572, "beta": 125.09}, "sites": [["La", "4e", 0.2384, 0.052, 0.7496], ["Co", "2a", 0, 0, 0], ["Rh", "2d", 0.5, 0, 0.5], ["O", "4e", 0.1491, 0.2123, 0.4537], ["O", "4e", 0.2449, 0.698, 0.455], ["O", "4e", 0.3291, 0.0188, 0.2422]]}}, "values": {"formation_energy_eV_per_atom": -2.524, "energy_above_hull_meV_per_atom": 0, "band_gap_eV": 0.05, "gap_is_direct": false, "least_direct_gap_eV": 0.07, "density_g_per_cm3": 7.16, "volume_Å3_per_atom": 12.42, "magnetic_order": "ferromagnetic", "kind_of_order_is_decided_in_this_method": true, "net_moment_μB_per_formula_unit": 4.0, "dimensions_of_bonding": 3, "is_polar": false, "nearest_neighbours_Å": {"Rh–O": 1.99, "Co–O": 2.04, "La–O": 2.42}, "neighbours": {"La": "8 O at 2.42 to 2.75 Å [1 more O at 3.17 Å]", "Co": "6 O (2 at 2.04 and 4 at 2.08 Å) [CoO₆ octahedron]", "Rh": "6 O (2 at 1.99 and 4 at 2.02 Å) [RhO₆ octahedron]", "O1": "1 Rh at 2.02 Å, 1 Co at 2.08 Å (Rh–O–Co 152°) and 3 La (1 at 2.42, 1 at 2.63 and 1 at 2.75 Å)", "O2": "1 Rh at 2.02 Å, 1 Co at 2.08 Å (Rh–O–Co 152°) and 3 La (1 at 2.43, 1 at 2.68 and 1 at 2.73 Å)", "O3": "1 Rh at 1.99 Å, 1 Co at 2.04 Å (Rh–O–Co 153°) and 2 La at 2.42 and 2.50 Å"}, "shortest_distances_of_other_pairs_Å": {"La–Co": 3.23, "La–Rh": 3.24, "La–La": 3.88, "Co–Rh": 3.92}, "lowest_mixture_of_other_formulas": [{"formula": "LaCoO3", "space_group": "R-3c", "share_of_atoms": 0.5, "formation_energy_eV_per_atom": -2.546, "structure_is_from": "the Materials Project"}, {"formula": "LaRhO3", "space_group": "Pnma", "share_of_atoms": 0.5, "formation_energy_eV_per_atom": -2.478, "structure_is_from": "the Materials Project"}], "energy_above_that_mixture_meV_per_atom": -12}, "notes_on_the_results": {"notes": ["Through its 8 O, La shares faces with 1 Co and 1 Rh, edges with 4 La, 2 Co and 2 Rh, and corners with 6 La, 1 Co and 1 Rh. Through its 6 O, Co shares faces with 2 La, edges with 4 La, and corners with 2 La and 6 Rh. Through its 6 O, Rh shares faces with 2 La, edges with 4 La, and corners with 2 La and 6 Co.", "Occupations of the d shells' natural orbitals, out of 1 for each spin, with U = 2.3 eV on Co: Co, majority 1.00 × 2, 0.99, 0.98 × 2 and minority 0.97, 0.93, 0.15, 0.13, 0.06.", "The electrons with a U may settle in several states, and this is the lowest that a search found in this cell.", "The band gap is indirect, from a point near k = (0.33, 0.02, 0.17) to the zone-boundary point k = (0.5, 0, 0). At their nearest, the two edges' k-points lie 0.19 Å⁻¹ apart. Both edges of the gap belong to the minority spin. The least direct gap within one spin lies at the zone-boundary point k = (0.5, 0, 0). Here k is in the reciprocal axes of the conventional cell.", "The crystal has moments on Rh, which has no U, and in our tests on such compounds so narrow a gap in r²SCAN+U was typically a seventh of HSE06's."]}, "run_times": {"relaxation_and_ground_state": ["The learned potential PET-OMat, first guess at the structure, which DFT may not use (20 atoms): 11 s on 4 vCPUs (Intel Xeon).", "r²SCAN+U single point, 6 runs (20 atoms): from 8 s (24 k-points, spin-polarised, light settings) to 37 s (36 k-points, spin-polarised) on 4 vCPUs, summing to 2.2 min.", "r²SCAN+U single point, 26 runs (spin-polarised): from 16 s (20 atoms, 72 k-points, light settings) to 8.8 min (20 atoms, 350 k-points) on 16 vCPUs (Intel Xeon), summing to 29 min.", "r²SCAN+U search for the lowest filling of the orbitals, 2 runs (20 atoms, 12 k-points, spin-polarised, light settings): 17 s to 11 min each on 4 vCPUs.", "r²SCAN+U relaxation, 5 runs: from 58 s (20 atoms, 150 k-points, spin-polarised, 6 steps) to 6.8 min (20 atoms, 150 k-points, spin-polarised, 11 steps) on 16 vCPUs (Intel Xeon), summing to 18 min.", "r²SCAN+U single point with band energies, 3 runs (20 atoms, 350 k-points, spin-polarised): from 81 s (bands at 17 k-points) to 1.7 min (bands at 274 k-points) on 16 vCPUs (Intel Xeon), summing to 4.6 min.", "Together these used 15 vCPU-hours."]}}